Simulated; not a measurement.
{"formula": "Cu2AuSiS4", "space_group": "I-42m", "property": "orbital make-up of the electronic states", "method": {"name": "r²SCAN, with Löwdin's projections of the states", "program": "our DFT code", "known_error": "In our tests on 61 crystals, our DFT code and VASP agreed within 0.05 eV on a centre and 1 point on a share nine times in ten, but another choice of orbitals often changes a share by 10 to 60% of itself, and typically moves a centre by 0.1 eV, or by 0.3 for an early metal's d and 0.7 for a metal's p."}, "notes": ["Our DFT code projects the states on free atoms' orbitals, made orthogonal by Löwdin's method, and our own script averages over energy, so counts and shares are approximate.", "A shell's centre is the mean energy of the middle 80% of its filled states, over all its element's atoms, and its marks are the means around their 10% and 90% points. Its count includes its share of the bonds, so a formally empty shell has one too.", "Energies are from the Fermi level, and states are counted down to −12 eV, or −17 for Si 3p and S 3p. A shell may have gaps between its marks, so its centre is a mean and needn't be a level. Weight in a distant band can pull a mark far out, and the centre too.", "Densities of states are of both spins, and are converged to about 5%, except beside narrow peaks and in dips. Those at the Fermi level are averaged over about 0.1 eV, so beside a steep edge they take in its tail.", "The rest of the states lies in shells that aren't named, such as most elements' outer s, or in no orbital, as between the atoms. Most metals' empty p shells aren't projected on, so their neighbours' counts and shares take in part of that weight.", "These states are calculated without spin–orbit coupling, which would split Au 5d."], "values": {"filled_shells": {"Cu 3d": {"electrons_per_atom": 9.7, "centre_eV": -2.02, "lower_mark_eV": -4.0, "upper_mark_eV": -0.8}, "Au 5d": {"electrons_per_atom": 9.6, "centre_eV": -3.58, "lower_mark_eV": -5.4, "upper_mark_eV": -1.4}, "Si 3p": {"electrons_per_atom": 2.2, "centre_eV": null, "lower_mark_eV": null, "upper_mark_eV": -2.2}, "S 3p": {"electrons_per_atom": 4.7, "centre_eV": -4.11, "lower_mark_eV": -6.6, "upper_mark_eV": -0.7}}, "states_at_the_fermi_level_per_eV_per_atom": 0.77, "mean_states_per_eV_per_atom_in_ranges_from_the_fermi_level": {"−1.5 to 0 eV": 0.94, "−0.3 to 0 eV": 0.7, "0 to 0.3 eV": 0.42, "0 to 1.5 eV": 0.083}, "shares_at_the_fermi_level_percent": {"S 3p": 52, "Cu 3d": 30, "Au 5d": 13, "Si 3p": 1, "the rest": 4}, "states_at_the_fermi_level_per_eV_per_atom_of_its_element": {"Cu 3d": 0.92, "Au 5d": 0.82, "Si 3p": 0.061, "S 3p": 0.8}}, "structure": {"cell": {"a": 5.423, "c": 10.081}, "sites": [["Cu", "4d", 0, 0.5, 0.25], ["Au", "2a", 0, 0, 0], ["Si", "2b", 0, 0, 0.5], ["S", "8i", 0.2235, 0.2235, 0.3726]], "relaxed_in": "r²SCAN", "starting_structure": "a calculated one from the Alexandria database"}, "ground_state": {"method": "r²SCAN", "program": "our DFT code", "energy_above_hull_meV_per_atom": 67, "magnetic_order": "none"}, "notes_on_the_results": {"notes": ["Part of Si 3p lies far down, among the s bands, which pull its lower mark down to −14.0 eV, and can pull its centre too, which comes out at −7.67 eV, so neither is given as a value.", "Within 1.5 eV of the Fermi level the density of states, per eV and atom and averaged over about 0.1 eV, is highest (1.53) at −1.45 eV. It stays above half of that from −2.63 to −0.53 eV, which reaches beyond those 1.5 eV. Within 1.5 eV of the Fermi level it is lowest (0.000) at +1.15 eV."]}, "run_times": {"this_property": ["Our DFT code, r²SCAN single point with density of states (8 atoms, 8×8×8 k-mesh, 14×14×14 k-mesh for the density of states): 20 s on 16 vCPUs (AMD EPYC)."]}}